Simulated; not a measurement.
{"series": "A free film of tetragonal (P4₂/nmc) HfO2 with (112) faces, 8 layers of cations thick, at its crystal's own lattice, with n × (O replaced by NH) on each face of the cell", "what_changes": "the number n", "about": "These values are gathered from the members' own records, and the series may have further members that aren't given here. A pair of members is compared in the methods that have both. The methods disagree on it if two put it in opposite orders, each by more than any stated margin, and it's otherwise too close to tell if one is within that margin. Signs are counted likewise. A percentage is null where the mean size is within the margin. Agreement between methods doesn't show that they're right.", "quantities": [{"quantity": "the mean surface energy of its two faces, against free NH3 and H2O at 0 K, in J/m²", "methods_and_checks": ["Single points, in VASP unless another code is named, on r²SCAN+rVV10 structures that the learned potential PET-MAD searched, at 0 K with static nuclei. One-shot HSE06 is HSE06's energy and levels on r²SCAN+rVV10's orbitals, without self-consistency. It hasn't been checked against measurements. A search with twice the effort, from another seed, found a lower form, by over 0.02 J/m², in 3 of 34 films with an ending or moved ions that keep their phase. The largest gain was 0.09 J/m², or 8% of their mean surface energy. The records give the forms so found, but a film with no such start may have missed as much."], "members": [{"member": "n = 1", "note": "A film that we count as having left this phase is 0.14 J/m² lower in r²SCAN+rVV10. Any faces with which it leaves its phase are passed over, so its faces needn't be those that it has at other thicknesses. The bare film that its change counts from is only metastable, 0.30 J/m² over one that has left the phase, in r²SCAN+rVV10.", "r²SCAN+rVV10": 2.413, "r²SCAN": 2.163, "PBEsol": 1.964, "LDA": 2.223, "one-shot HSE06": 1.961, "HSE06": 1.955}, {"member": "n = 3", "note": "A film that we count as having left this phase is 0.02 J/m² lower in r²SCAN+rVV10. The bare film that its change counts from is only metastable, 0.30 J/m² over one that has left the phase, in r²SCAN+rVV10.", "r²SCAN+rVV10": 3.137, "r²SCAN": 2.913, "PBEsol": 2.645, "LDA": 2.91, "one-shot HSE06": 2.651, "HSE06": 2.645}], "agreement": {"margin": 0.02, "all methods": {"on_each_member's_sign": {"agree": 2, "disagree": 0}, "on_each_pair's_order": {"agree": 1, "disagree": 0}}, "r²SCAN against r²SCAN+rVV10": {"on_each_member's_sign": {"agree": 2, "disagree": 0}, "on_each_pair's_order": {"agree": 1, "disagree": 0}, "mean_difference": -0.237, "mean_absolute_difference_as_percent_of_the_mean_size": 8.5, "mean_absolute_difference_in_changes_between_members_as_percent_of_their_mean_size": 3.6}, "PBEsol against r²SCAN+rVV10": {"on_each_member's_sign": {"agree": 2, "disagree": 0}, "on_each_pair's_order": {"agree": 1, "disagree": 0}, "mean_difference": -0.47, "mean_absolute_difference_as_percent_of_the_mean_size": 17.0, "mean_absolute_difference_in_changes_between_members_as_percent_of_their_mean_size": 5.9}, "LDA against r²SCAN+rVV10": {"on_each_member's_sign": {"agree": 2, "disagree": 0}, "on_each_pair's_order": {"agree": 1, "disagree": 0}, "mean_difference": -0.208, "mean_absolute_difference_as_percent_of_the_mean_size": 7.5, "mean_absolute_difference_in_changes_between_members_as_percent_of_their_mean_size": 5.1}, "one-shot HSE06 against r²SCAN+rVV10": {"on_each_member's_sign": {"agree": 2, "disagree": 0}, "on_each_pair's_order": {"agree": 1, "disagree": 0}, "mean_difference": -0.469, "mean_absolute_difference_as_percent_of_the_mean_size": 16.9, "mean_absolute_difference_in_changes_between_members_as_percent_of_their_mean_size": 4.7}, "HSE06 against r²SCAN+rVV10": {"on_each_member's_sign": {"agree": 2, "disagree": 0}, "on_each_pair's_order": {"agree": 1, "disagree": 0}, "mean_difference": -0.475, "mean_absolute_difference_as_percent_of_the_mean_size": 17.1, "mean_absolute_difference_in_changes_between_members_as_percent_of_their_mean_size": 4.7}}}, {"quantity": "the film's energy over the compound's usual crystal, against free NH3 and H2O at 0 K, in meV per cation", "methods_and_checks": ["Single points, in VASP unless another code is named, on r²SCAN+rVV10 structures that the learned potential PET-MAD searched, at 0 K with static nuclei. One-shot HSE06 is HSE06's energy and levels on r²SCAN+rVV10's orbitals, without self-consistency. It hasn't been checked against measurements. A search with twice the effort, from another seed, found a lower form, by over 0.02 J/m², in 3 of 34 films with an ending or moved ions that keep their phase. The largest gain was 0.09 J/m², or 8% of their mean surface energy. The records give the forms so found, but a film with no such start may have missed as much."], "members": [{"member": "n = 1", "note": "A film that we count as having left this phase is 0.14 J/m² lower in r²SCAN+rVV10. Any faces with which it leaves its phase are passed over, so its faces needn't be those that it has at other thicknesses. The bare film that its change counts from is only metastable, 0.30 J/m² over one that has left the phase, in r²SCAN+rVV10.", "r²SCAN+rVV10": 812.4, "r²SCAN": 761.3, "PBEsol": 692.1, "LDA": 745.2, "one-shot HSE06": 711.7, "HSE06": 709.3}, {"member": "n = 3", "note": "A film that we count as having left this phase is 0.02 J/m² lower in r²SCAN+rVV10. The bare film that its change counts from is only metastable, 0.30 J/m² over one that has left the phase, in r²SCAN+rVV10.", "r²SCAN+rVV10": 1017.9, "r²SCAN": 973.9, "PBEsol": 885.2, "LDA": 940.1, "one-shot HSE06": 907.5, "HSE06": 905.1}], "agreement": {"margin": 3.0, "all methods": {"on_each_member's_sign": {"agree": 2, "disagree": 0}, "on_each_pair's_order": {"agree": 1, "disagree": 0}}, "r²SCAN against r²SCAN+rVV10": {"on_each_member's_sign": {"agree": 2, "disagree": 0}, "on_each_pair's_order": {"agree": 1, "disagree": 0}, "mean_difference": -47.6, "mean_absolute_difference_as_percent_of_the_mean_size": 5.2, "mean_absolute_difference_in_changes_between_members_as_percent_of_their_mean_size": 3.5}, "PBEsol against r²SCAN+rVV10": {"on_each_member's_sign": {"agree": 2, "disagree": 0}, "on_each_pair's_order": {"agree": 1, "disagree": 0}, "mean_difference": -126.0, "mean_absolute_difference_as_percent_of_the_mean_size": 13.8, "mean_absolute_difference_in_changes_between_members_as_percent_of_their_mean_size": 6.0}, "LDA against r²SCAN+rVV10": {"on_each_member's_sign": {"agree": 2, "disagree": 0}, "on_each_pair's_order": {"agree": 1, "disagree": 0}, "mean_difference": -72.5, "mean_absolute_difference_as_percent_of_the_mean_size": 7.9, "mean_absolute_difference_in_changes_between_members_as_percent_of_their_mean_size": 5.2}, "one-shot HSE06 against r²SCAN+rVV10": {"on_each_member's_sign": {"agree": 2, "disagree": 0}, "on_each_pair's_order": {"agree": 1, "disagree": 0}, "mean_difference": -106.0, "mean_absolute_difference_as_percent_of_the_mean_size": 11.5, "mean_absolute_difference_in_changes_between_members_as_percent_of_their_mean_size": 4.7}, "HSE06 against r²SCAN+rVV10": {"on_each_member's_sign": {"agree": 2, "disagree": 0}, "on_each_pair's_order": {"agree": 1, "disagree": 0}, "mean_difference": -108.0, "mean_absolute_difference_as_percent_of_the_mean_size": 11.8, "mean_absolute_difference_in_changes_between_members_as_percent_of_their_mean_size": 4.7}}}, {"quantity": "the film's gap, in eV", "methods_and_checks": ["Single points, in VASP unless another code is named, on r²SCAN+rVV10 structures that the learned potential PET-MAD searched, at 0 K with static nuclei. One-shot HSE06 is HSE06's energy and levels on r²SCAN+rVV10's orbitals, without self-consistency. The crystals' ionisation energies in HSE06, one-shot or self-consistent, against 9 from photoemission on oxides and GaN: 7% off on average (our mark is 10%), and 3 are too large in size; the changes between them are 71% off (mark 50%), and 24 of 27 go the right way. This missed our marks. A search with twice the effort, from another seed, found a lower form, by over 0.02 J/m², in 3 of 34 films with an ending or moved ions that keep their phase. The largest gain was 0.09 J/m², or 8% of their mean surface energy. The records give the forms so found, but a film with no such start may have missed as much. With hydrogen on the faces, the levels depend on which of several nearly tied arrangements is lowest. In 33 of our first 94 watered films with several forms, those within 0.1 eV of each other differed by over 0.5 eV in the vacuum's step, and by up to 1.9 eV, or 30% of an ionisation energy. One-shot gaps are wider than self-consistent ones by 10% in TiO2, 32% in CeO2, and within 5% of them in our other compounds that had both."], "members": [{"member": "n = 1", "note": "A film that we count as having left this phase is 0.14 J/m² lower in r²SCAN+rVV10. Any faces with which it leaves its phase are passed over, so its faces needn't be those that it has at other thicknesses. The bare film that its change counts from is only metastable, 0.30 J/m² over one that has left the phase, in r²SCAN+rVV10.", "r²SCAN+rVV10": 4.35, "one-shot HSE06": 5.4, "HSE06": 5.25}, {"member": "n = 3", "note": "A film that we count as having left this phase is 0.02 J/m² lower in r²SCAN+rVV10. The bare film that its change counts from is only metastable, 0.30 J/m² over one that has left the phase, in r²SCAN+rVV10.", "r²SCAN+rVV10": 3.61, "one-shot HSE06": 4.32, "HSE06": 4.21}], "agreement": {"margin": 0.05, "all methods": {"on_each_member's_sign": {"agree": 2, "disagree": 0}, "on_each_pair's_order": {"agree": 1, "disagree": 0}}, "one-shot HSE06 against r²SCAN+rVV10": {"on_each_member's_sign": {"agree": 2, "disagree": 0}, "on_each_pair's_order": {"agree": 1, "disagree": 0}, "mean_difference": 0.88, "mean_absolute_difference_as_percent_of_the_mean_size": 22.1, "mean_absolute_difference_in_changes_between_members_as_percent_of_their_mean_size": 45.9}, "HSE06 against r²SCAN+rVV10": {"on_each_member's_sign": {"agree": 2, "disagree": 0}, "on_each_pair's_order": {"agree": 1, "disagree": 0}, "mean_difference": 0.75, "mean_absolute_difference_as_percent_of_the_mean_size": 18.8, "mean_absolute_difference_in_changes_between_members_as_percent_of_their_mean_size": 40.5}}}, {"quantity": "the crystal's ionisation energy through the film's faces, as their mean, in eV", "methods_and_checks": ["Single points, in VASP unless another code is named, on r²SCAN+rVV10 structures that the learned potential PET-MAD searched, at 0 K with static nuclei. One-shot HSE06 is HSE06's energy and levels on r²SCAN+rVV10's orbitals, without self-consistency. The crystals' ionisation energies in HSE06, one-shot or self-consistent, against 9 from photoemission on oxides and GaN: 7% off on average (our mark is 10%), and 3 are too large in size; the changes between them are 71% off (mark 50%), and 24 of 27 go the right way. This missed our marks. A search with twice the effort, from another seed, found a lower form, by over 0.02 J/m², in 3 of 34 films with an ending or moved ions that keep their phase. The largest gain was 0.09 J/m², or 8% of their mean surface energy. The records give the forms so found, but a film with no such start may have missed as much. With hydrogen on the faces, the levels depend on which of several nearly tied arrangements is lowest. In 33 of our first 94 watered films with several forms, those within 0.1 eV of each other differed by over 0.5 eV in the vacuum's step, and by up to 1.9 eV, or 30% of an ionisation energy. One-shot gaps are wider than self-consistent ones by 10% in TiO2, 32% in CeO2, and within 5% of them in our other compounds that had both."], "members": [{"member": "n = 1", "note": "A film that we count as having left this phase is 0.14 J/m² lower in r²SCAN+rVV10. Any faces with which it leaves its phase are passed over, so its faces needn't be those that it has at other thicknesses. The bare film that its change counts from is only metastable, 0.30 J/m² over one that has left the phase, in r²SCAN+rVV10.", "r²SCAN+rVV10": 6.52, "one-shot HSE06": 7.23, "HSE06": 7.16}, {"member": "n = 3", "note": "A film that we count as having left this phase is 0.02 J/m² lower in r²SCAN+rVV10. The bare film that its change counts from is only metastable, 0.30 J/m² over one that has left the phase, in r²SCAN+rVV10.", "r²SCAN+rVV10": 5.51, "one-shot HSE06": 6.22, "HSE06": 6.12}], "agreement": {"margin": 0.05, "all methods": {"on_each_member's_sign": {"agree": 2, "disagree": 0}, "on_each_pair's_order": {"agree": 1, "disagree": 0}}, "one-shot HSE06 against r²SCAN+rVV10": {"on_each_member's_sign": {"agree": 2, "disagree": 0}, "on_each_pair's_order": {"agree": 1, "disagree": 0}, "mean_difference": 0.71, "mean_absolute_difference_as_percent_of_the_mean_size": 11.8, "mean_absolute_difference_in_changes_between_members_as_percent_of_their_mean_size": 0.0}, "HSE06 against r²SCAN+rVV10": {"on_each_member's_sign": {"agree": 2, "disagree": 0}, "on_each_pair's_order": {"agree": 1, "disagree": 0}, "mean_difference": 0.625, "mean_absolute_difference_as_percent_of_the_mean_size": 10.4, "mean_absolute_difference_in_changes_between_members_as_percent_of_their_mean_size": 3.0}}}, {"quantity": "the energy of the change from the bare film, against free NH3 and H2O at 0 K, in eV for each (O replaced by NH)", "methods_and_checks": ["Single points, in VASP unless another code is named, on r²SCAN+rVV10 structures that the learned potential PET-MAD searched, at 0 K with static nuclei. One-shot HSE06 is HSE06's energy and levels on r²SCAN+rVV10's orbitals, without self-consistency. It hasn't been checked against measurements. A search with twice the effort, from another seed, found a lower form, by over 0.02 J/m², in 3 of 34 films with an ending or moved ions that keep their phase. The largest gain was 0.09 J/m², or 8% of their mean surface energy. The records give the forms so found, but a film with no such start may have missed as much."], "members": [{"member": "n = 1", "note": "A film that we count as having left this phase is 0.14 J/m² lower in r²SCAN+rVV10. Any faces with which it leaves its phase are passed over, so its faces needn't be those that it has at other thicknesses. The bare film that its change counts from is only metastable, 0.30 J/m² over one that has left the phase, in r²SCAN+rVV10.", "r²SCAN+rVV10": 0.739, "r²SCAN": 0.747, "PBEsol": 0.591, "LDA": 0.704, "one-shot HSE06": 0.607, "HSE06": 0.607}, {"member": "n = 3", "note": "A film that we count as having left this phase is 0.02 J/m² lower in r²SCAN+rVV10. The bare film that its change counts from is only metastable, 0.30 J/m² over one that has left the phase, in r²SCAN+rVV10.", "r²SCAN+rVV10": 0.794, "r²SCAN": 0.816, "PBEsol": 0.712, "LDA": 0.754, "one-shot HSE06": 0.725, "HSE06": 0.725}], "agreement": {"margin": 0.03, "all methods": {"on_each_member's_sign": {"agree": 2, "disagree": 0}, "on_each_pair's_order": {"agree": 1, "disagree": 0}}, "r²SCAN against r²SCAN+rVV10": {"on_each_member's_sign": {"agree": 2, "disagree": 0}, "on_each_pair's_order": {"agree": 1, "disagree": 0}, "mean_difference": 0.015, "mean_absolute_difference_as_percent_of_the_mean_size": 2.0, "mean_absolute_difference_in_changes_between_members_as_percent_of_their_mean_size": 25.5}, "PBEsol against r²SCAN+rVV10": {"on_each_member's_sign": {"agree": 2, "disagree": 0}, "on_each_pair's_order": {"agree": 1, "disagree": 0}, "mean_difference": -0.115, "mean_absolute_difference_as_percent_of_the_mean_size": 15.0, "mean_absolute_difference_in_changes_between_members_as_percent_of_their_mean_size": 120.0}, "LDA against r²SCAN+rVV10": {"on_each_member's_sign": {"agree": 2, "disagree": 0}, "on_each_pair's_order": {"agree": 1, "disagree": 0}, "mean_difference": -0.0375, "mean_absolute_difference_as_percent_of_the_mean_size": 4.9, "mean_absolute_difference_in_changes_between_members_as_percent_of_their_mean_size": 9.1}, "one-shot HSE06 against r²SCAN+rVV10": {"on_each_member's_sign": {"agree": 2, "disagree": 0}, "on_each_pair's_order": {"agree": 1, "disagree": 0}, "mean_difference": -0.101, "mean_absolute_difference_as_percent_of_the_mean_size": 13.1, "mean_absolute_difference_in_changes_between_members_as_percent_of_their_mean_size": 114.5}, "HSE06 against r²SCAN+rVV10": {"on_each_member's_sign": {"agree": 2, "disagree": 0}, "on_each_pair's_order": {"agree": 1, "disagree": 0}, "mean_difference": -0.101, "mean_absolute_difference_as_percent_of_the_mean_size": 13.1, "mean_absolute_difference_in_changes_between_members_as_percent_of_their_mean_size": 114.5}}}, {"quantity": "the mean surface stress, in N/m", "methods_and_checks": ["Single points, in VASP unless another code is named, on r²SCAN+rVV10 structures that the learned potential PET-MAD searched, at 0 K with static nuclei. One-shot HSE06 is HSE06's energy and levels on r²SCAN+rVV10's orbitals, without self-consistency. It hasn't been checked against measurements. A search with twice the effort, from another seed, found a lower form, by over 0.02 J/m², in 3 of 34 films with an ending or moved ions that keep their phase. The largest gain was 0.09 J/m², or 8% of their mean surface energy. The records give the forms so found, but a film with no such start may have missed as much."], "members": [{"member": "n = 1", "note": "A film that we count as having left this phase is 0.14 J/m² lower in r²SCAN+rVV10. Any faces with which it leaves its phase are passed over, so its faces needn't be those that it has at other thicknesses. The bare film that its change counts from is only metastable, 0.30 J/m² over one that has left the phase, in r²SCAN+rVV10.", "r²SCAN+rVV10": 2.77}, {"member": "n = 3", "note": "A film that we count as having left this phase is 0.02 J/m² lower in r²SCAN+rVV10. The bare film that its change counts from is only metastable, 0.30 J/m² over one that has left the phase, in r²SCAN+rVV10.", "r²SCAN+rVV10": 2.45}]}]}